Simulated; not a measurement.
{"property": "capture of carriers at a defect's level", "host": "Hf₀.₅Zr₀.₅O₂ in hafnia's polar orthorhombic form, with Hf and Zr in alternate (001) planes", "formula": "HfZrO4", "space_group": "Pc", "defect": "a vacancy of Hf next to a vacancy of O", "symbol": "v_Hf–v_O", "level": "(+2/+1)", "lies_on": "site 1 of O's 4 kinds (1 Hf and 2 Zr at a mean 2.11 Å in the crystal)", "method": "Every value is calculated by DFT, and not measured, in our plane-wave PAW DFT code. Each is under its method's name: the screened hybrid HSE06; DD-r²SCAN, which is r²SCAN with a share of 1/ε∞ = 0.205 of unscreened exact exchange; the middle-range hybrid HISS; or plain r²SCAN, whose gap is too narrow. The cell has 144 sites, on r²SCAN's lattice, with one mean-value k-point and smooth cutoffs centred on 510 eV (HSE06 and HISS) and 540 eV (DD-r²SCAN and r²SCAN). Each charge's start came from a search of many sites, shapes and spins in r²SCAN and HSE06, on an earlier build. HSE06 relaxed those starts. To find two states that a downhill path joins, one charge's structure is then given the other charge and relaxed. Each method relaxed both states at those spins, and followed each along the line through the minima, with closed shells kept unpolarised. Lower electronic states were searched for at both minima's structures, and not at the other points. The points take a looser SCF tolerance than the default, which moved a test's energy by under 0.2 meV. Where the carrier leaves its orbital on the defect, the difference of the two curves is extended as a straight line. Levels have Kumagai and Oba's correction (Phys. Rev. B 89, 195205), and count from that method's own band edges. The ions beyond the cell are added, as a second vibration that a point charge displaces, to the relaxation energies, Huang–Rhys factors, light, barriers and cross-sections. Cross-sections follow Alkauskas, Yan and Van de Walle (Phys. Rev. B 90, 075202), on each method's anharmonic curves. All take HSE06's electron–phonon coupling with the bands within 26 meV of the edge, uncorrected for the cell's charge, and a point charge's Sommerfeld factor at HSE06's harmonic mean mass. That analysis is by our own code. There is no spin–orbit coupling, dispersion term, vibrational entropy or narrowing of the gap by vibrations.", "lab_check": {"result": "This kind missed most of the marks that were set before it was compared with measurements. Only its levels passed. The figures are HSE06's, mostly for Si, Ge and GaN, and no gate oxide or silicon nitride was checked.", "levels": "Passed in HSE06 and DD-r²SCAN, and missed in the other two. 55 of 57 were found, and missed by 0.13 eV on average (10% of the gap), and by up to 0.67. DD-r²SCAN's missed by 0.13, HISS's by 0.18 and r²SCAN's by 0.28. Differences within a host missed by 0.14 eV, which is 90% of their mean size, though those over 0.2 eV had the right sign in 93% of pairs. The only three in oxides (Ga₂O₃ and ZnO) were all about 0.4 eV too shallow (34 to 71% of their depth). HSE06's gaps of GaN and AlN are 8% too narrow, and the other hybrids' 5 to 16% too wide. Oxides' gaps may be further off.", "relaxation_energies": "Missed. 20 were too large by 0.17 eV on average (53% of the measured mean), as an offset and not a factor, and the other hybrids' were larger still. In GaN about 0.07 eV of that comes from how the measured ones are defined. Changes within a host were good to 28%, and those over 0.1 eV had the right sign in 96% of pairs. Ten phonon energies were 37% too low, largely as they leave out the ions beyond the cell.", "light": "Missed. All 16 energies were too low, by 0.45 eV on average (17%; DD-r²SCAN's missed by 12% and HISS's by 11%) and by up to 1.3 in ZnO, though changes over 0.2 eV within a host all had the right sign. Ten widths in GaN were within 11% on average, but their order was unreliable.", "cross_sections": "Missed badly. 30 of 44 got a value. The 16 that release under three times their relaxation energy were off by a median factor of 10, and by up to 10⁵. The other 14 were off by a median factor of about 6,000, and by up to 10¹⁰ or more, nearly all too low, as were all 7 at attractive centres.", "barriers": "Missed. The cross-sections' own had a value for only 11, which missed by 0.02 eV on average, or as much as their size. Of the 16 classical barriers on the curves, 8 were under 0.1 eV, and the rest were 0.12 to 2.3 eV. So a high barrier or a small cross-section here doesn't show that the real capture is slow."}, "known_error": "A random sample, of 69 levels of 25 defects, was repeated in HSE06 in a cell about twice as large, at one k-point. In gaps over 2 eV the levels moved by 0.3% of the gap on average, the relaxation energies by 1.5% of their mean and the barriers by 5% of theirs. In narrower gaps those were 1.3%, 7% and 27%, the last mostly in a few cases. Cross-sections typically moved under twofold, but at worst by over 10⁵ (in Ge). By the later, fuller set of those repeats, about one in nine distances between the minima, and one in seven Huang–Rhys factors, moved by 10% or more. Searching 26 crossings in all coordinates changed their barriers by about 20% of their mean, and lowered 5 by over 0.1 eV. In a small cell, VASP's HSE06 repeated 172 sums of the two relaxation energies to 0.3% of their mean in the wider gaps, and to 0.5% in the narrower. In one more it ended in another electronic state, and was 55% higher. A barrier that rests on an extended curve is rough. Searching 61 defects again, with three times the random moves, found a lower state at 7 of their 183 stable charges (4%).", "definitions": "Q is the mass-weighted distance along the straight line from the higher charge's minimum (x = 0) to the lower's (x = 1). A charge's relaxation energy is its energy at the other's structure above its own minimum. Its phonon energy is from the cell's curvature along Q about that minimum, and its Huang–Rhys factor counts the phonons in its relaxation. A barrier on the curves is the least classical energy at which the two states meet, with the carrier at its band's edge. Tunnelling or a crossing off the line can make a real activation energy far lower, and a repulsive centre's field adds to it. Marcus's is (released − λ)²/4λ, for the mean relaxation energy λ, where the two are within twofold. A capture is inverted if it releases more than the final charge's relaxation energy. Light's energies are vertical ones, between the level and that band's edge. They're given where they lie in the gap and both charges keep the carrier on the defect, and don't show that it glows. A width is at half height, for a Gaussian. It takes one vibration along the line for all those in the cell, and so is narrower than they would give wherever soft and stiff ones both take part. A cross-section is for direct capture by many phonons alone, into one final structure, and is the coefficient over √(3kT/m), with the density-of-states mass. It leaves out capture through excited or hydrogen-like states, other vibrations, Auger capture and light, so a real one can be far larger. The carrier is taken to be in its band, though many oxides trap holes by themselves. A host's atom between the sites, with an empty site beside it, has sometimes just swung aside by about 1 Å, with its bonds whole. A small v is a vacancy.", "notes_with_values_in_HSE06_unless_they_name_another_method": ["In this host HSE06 traps a hole with no defect, about 0.35 eV from its band's edge. So a defect binds one only by as much as its level is deeper than that.", "Some of these results are doubtful; see the notes after them."], "band_gap_eV": {"HSE06": 5.62, "DD-r²SCAN": 6.33, "HISS": 6.49, "r²SCAN": 4.47}, "level_above_valence_band_eV": {"HSE06": -0.06, "DD-r²SCAN": -0.09, "HISS": 0.28, "r²SCAN": -0.46}, "distance_between_the_minima_u½Å": {"HSE06": 5.13, "DD-r²SCAN": 6.78, "HISS": 5.87, "r²SCAN": 3.72}, "longest_move_of_an_atom_Å": {"HSE06": 0.98, "DD-r²SCAN": 1.44, "HISS": 1.17, "r²SCAN": 0.62}, "part_of_each_relaxation_energy_from_ions_beyond_the_cell_eV": 0.29, "states": [{"charge": 2, "net_spin_μB": 0, "structure_in_HSE06": "One O lies between the sites, with 1 O at 1.20 Å and 1 Hf at 2.85 Å. A 3-fold site of O is empty, 1.21 Å from the O. A 7-fold site of Hf is empty, 1.11 Å from the O. A 3-fold site of O is empty, 1.98 Å from the O. Of the host's other atoms, these have drawn apart: Hf–O from 2.14 to 2.97 Å.", "relaxation_energy_eV": {"HSE06": 1.09, "DD-r²SCAN": 0.99, "HISS": 1.58, "r²SCAN": 0.52}, "phonon_energy_meV": {"HSE06": 18, "DD-r²SCAN": 31, "HISS": 22, "r²SCAN": 22}, "Huang_Rhys_factor": {"HSE06": 48.0, "DD-r²SCAN": 26.0, "HISS": 62.0, "r²SCAN": 14.0}}, {"charge": 1, "net_spin_μB": 1, "structure_in_HSE06": "One O lies between the sites, with 1 O at 1.31 Å and 1 Zr at 2.45 Å. A 3-fold site of O is empty, 1.12 Å from the O. A 7-fold site of Hf is empty, 1.54 Å from the O. A 3-fold site of O is empty, 2.50 Å from the O.", "relaxation_energy_eV": {"HSE06": 1.79, "DD-r²SCAN": 1.41, "HISS": 2.14, "r²SCAN": 1.88}, "phonon_energy_meV": {"HSE06": 34, "DD-r²SCAN": 40, "HISS": 38, "r²SCAN": 37}, "Huang_Rhys_factor": {"HSE06": 48.0, "DD-r²SCAN": 32.0, "HISS": 52.0, "r²SCAN": 46.0}}], "electron_capture": {"reaction": "v_Hf–v_O(+2) + e⁻ → v_Hf–v_O(+1)", "centre": "attractive", "energy_released_eV": {"HSE06": 5.68, "DD-r²SCAN": 6.42, "HISS": 6.22, "r²SCAN": 4.93}, "barrier_rests_on_an_extended_curve_in": "r²SCAN", "barrier_on_the_curves_eV": {"HSE06": "not found, as the level stops moving", "DD-r²SCAN": "not found, as the level stops moving", "HISS": "not found, as the level stops moving"}, "Marcus's_barrier_eV": {"HSE06": "over 2.5", "DD-r²SCAN": "over 2.5", "HISS": "over 2.5"}, "emitted_light_eV": {"HSE06": 3.9, "DD-r²SCAN": 5.01, "HISS": 4.08, "r²SCAN": 3.05}, "its_width_at_0_K_eV": {"HSE06": 0.43, "r²SCAN": 0.68}, "no_cross_section": "The curves give none."}, "hole_capture": {"reaction": "v_Hf–v_O(+1) + h⁺ → v_Hf–v_O(+2)", "centre": "repulsive", "energy_released_eV": {"HSE06": -0.06, "DD-r²SCAN": -0.09, "HISS": 0.28, "r²SCAN": -0.46}, "Marcus's_barrier_eV": {"HSE06": 0.39, "DD-r²SCAN": 0.35, "HISS": 0.34}, "absorbed_light_that_frees_the_carrier_eV": {"HSE06": 1.72, "DD-r²SCAN": 1.32, "HISS": 2.42, "r²SCAN": 1.42}, "direct_multiphonon_cross_section_at_300_K_cm²": {"HSE06": 8.3e-24, "HISS": 4.9e-23}, "its_range_among_the_hybrids_in_decades": 0.8, "in_HSE06": {"coupling_eV_per_u½Å": 0.02, "coupling_taken_at": "v_Hf–v_O(+2)", "Sommerfeld_factor_at_300_K": 0.016, "coefficient_at_300_K_cm³_per_s": 6.1e-17, "cross_section_cm²": {"150 K": "under 1e-24", "450 K": 3.2e-21}, "its_activation_energy_near_300_K_eV": 0.45}}, "agreement_between_methods": {"the_level_lies": {"outside the gap": "HSE06, DD-r²SCAN and r²SCAN", "in the gap's lower half": "HISS"}, "the_electron's_capture_is": {"inverted": "HSE06, DD-r²SCAN, HISS and r²SCAN"}, "the_hole's_capture_is": {"not inverted": "HSE06, DD-r²SCAN, HISS and r²SCAN"}, "range_of_λ_among_the_hybrids_as_percent_of_its_mean": 44}, "atoms_in_HSE06": {"orbital_that_takes_the_carrier": "By Löwdin's projections at x = 0.44 and one k-point, which can make like atoms differ, it has 42% on O2 (mostly p) and 38% on O1 (mostly p), and 1% on the half of the atoms that is furthest from the defect.", "bonds_and_near_distances_that_change_most_Å_from_+2_to_+1": ["Zr3–O1 3.195 → 2.395", "Hf1–O2 3.593 → 2.947", "O1–Hf1 2.853 → 2.245", "O6–O2 2.749 → 3.269", "O3–O2 3.159 → 3.552", "Hf2–O2 2.972 → 3.343", "Zr4–O2 2.589 → 2.454", "O11–Zr5 2.410 → 2.280", "O1–O2 1.20 → 1.31", "O4–O2 3.068 → 3.163"], "columns": "atom | place at x = 0, in Å from the defect's middle | move to x = 1, in Å | moments at x = 0 and 1, in μB | Bader charges likewise", "nearest_atoms": ["O1 | -0.06 0.15 -0.39 | 0.78 0.23 -0.56 | 0.00 0.33 | -0.08 -0.52", "O2 | -1.12 0.44 -0.86 | 0.57 0.23 0.01 | 0.00 0.58 | -0.10 -0.29", "Hf1 | 1.97 2.15 -0.16 | -0.02 -0.05 -0.02 | 0.00 0.02 | 2.73 2.76", "O3 | -2.22 -1.77 1.10 | -0.01 0.01 0.00 | 0.00 0.00 | -1.30 -1.30", "O4 | 0.49 -2.07 -1.59 | 0.01 -0.14 -0.04 | 0.00 0.01 | -1.31 -1.33", "Zr1 | -1.19 2.17 2.42 | 0.00 -0.01 -0.02 | 0.00 0.00 | 2.70 2.71", "O5 | 0.59 -2.02 1.16 | -0.01 0.02 -0.01 | 0.00 0.00 | -1.32 -1.33", "Zr2 | 1.68 -0.83 2.37 | 0.00 0.00 -0.01 | 0.00 0.00 | 2.69 2.69", "Zr3 | 1.64 -0.86 -2.91 | -0.08 0.03 0.06 | 0.00 0.00 | 2.71 2.73", "O6 | -2.46 -1.84 -1.61 | -0.01 -0.02 -0.01 | 0.00 0.00 | -1.30 -1.31", "O7 | 3.41 0.92 -0.99 | 0.09 0.04 0.04 | 0.00 0.00 | -1.39 -1.38", "O8 | -2.62 0.94 1.48 | -0.01 0.00 0.00 | 0.00 0.00 | -1.37 -1.37", "O9 | 2.24 0.90 1.46 | 0.05 0.03 0.06 | 0.00 0.00 | -1.38 -1.38", "O10 | 0.86 0.39 3.90 | 0.00 0.00 0.00 | 0.00 0.00 | -1.39 -1.40", "O11 | 0.35 2.79 -1.46 | -0.01 0.17 -0.04 | 0.00 0.01 | -1.41 -1.39", "Zr4 | -0.99 2.01 -2.92 | 0.02 -0.02 0.03 | 0.00 0.01 | 2.71 2.72", "Hf2 | -3.53 2.00 -0.10 | 0.01 -0.01 0.00 | 0.00 0.00 | 2.76 2.76", "Zr5 | 1.60 4.37 -2.78 | -0.01 0.00 0.01 | 0.00 0.00 | 2.73 2.74"]}, "curves_in_HSE06": {"columns": "x | Q in u½Å | the cell's energy in eV above its own minimum, of v_Hf–v_O(+2) | of v_Hf–v_O(+1). Brackets mark a point that the curve leaves out, as one charge's electrons are changing their state there or before it, and a dash one that wasn't obtained.", "points": ["-1.13 | -5.77 | 2.631 | (4.696)", "-0.89 | -4.56 | 1.456 | 3.463", "-0.61 | -3.13 | 0.575 | 2.529", "-0.30 | -1.56 | 0.115 | 1.931", "0.00 | 0.00 | 0.000 | 1.499", "0.11 | 0.57 | 0.012 | 1.334", "0.22 | 1.14 | 0.045 | 1.154", "0.33 | 1.71 | 0.098 | 0.960", "0.44 | 2.28 | 0.171 | 0.754", "0.56 | 2.85 | 0.263 | 0.542", "0.67 | 3.42 | 0.375 | 0.338", "0.78 | 3.99 | 0.503 | 0.164", "0.89 | 4.56 | 0.647 | 0.044", "1.00 | 5.13 | 0.808 | 0.000", "1.20 | 6.17 | (1.151) | 0.161", "1.39 | 7.12 | (1.573) | 0.603", "1.59 | 8.15 | – | 1.382", "1.82 | 9.33 | – | 2.554"]}, "host_crystal": {"primitive_cell_Å": ["0.0000 5.0511 0.0000", "-0.0077 0.0000 5.0781", "5.2654 0.0000 -0.0080"], "supercell_matrix": [[-2, 1, -1], [1, -2, -1], [-1, -2, 1]], "nearest_image_Å": 12.5, "means_over_directions_in_r²SCAN": {"optical_permittivity": 4.88, "static_permittivity": 23.6, "mean_longitudinal_optical_phonon_meV": 83}, "masses_of_one_band_and_valley_in_HSE06": {"electron": {"density_of_states": 1.8, "harmonic_mean": 1.8}, "hole": {"density_of_states": 2.5, "harmonic_mean": 1.7}}}, "notes_on_the_results": {"notes_with_values_in_HSE06_unless_they_name_another_method": ["This v_Hf–v_O(+2) lies 1.37 eV above the lowest that was found at that charge, which lies on site 4 of O's 4 kinds (2 Hf and 2 Zr at a mean 2.19 Å in the crystal). The level between the two charges' lowest states, which needs a change of site, is at 1.30 eV from the valence band's edge.", "At its own structure v_Hf–v_O(+2) has a lower electronic state than the one whose values are given: by 1.01 eV in HSE06 (net spin 2 μB), 1.08 eV in DD-r²SCAN (net spin 2 μB), 1.11 eV in HISS (net spin 2 μB) and 0.09 eV in r²SCAN (net spin 0 μB).", "At the other charge's structure v_Hf–v_O(+2) has a lower electronic state than the one whose values are given: by 0.76 eV in HSE06 (net spin 2 μB), 0.96 eV in DD-r²SCAN (net spin 2 μB), 1.14 eV in HISS (net spin 2 μB) and 0.50 eV in r²SCAN (net spin 2 μB).", "In HSE06, DD-r²SCAN and r²SCAN the level lies outside the gap, so one of the two charges would give up its carrier to a band.", "In HSE06, DD-r²SCAN and HISS the level stops moving along the line before it reaches the conduction band. An excited state, which an extended curve may follow, or other motions could still take it there, so this doesn't show that electrons are captured slowly.", "In HSE06, HISS and r²SCAN an atom moves by over 0.6 Å, so one straight vibration describes the change only roughly.", "In DD-r²SCAN and r²SCAN an atom ended over 0.25 Å from its start, so the values are for another structure than HSE06's.", "In DD-r²SCAN a curve has a hump between the minima, so the straight line is a poor path, and its barriers, phonon energies and cross-sections may be far off.", "With no defect, this host traps two holes in HSE06 as an O–O bond, and this level is little deeper than that, if at all. "]}, "run_times": ["HSE06 relaxation and search for lower electronic states in our DFT code, 4 runs (142 atoms): 27 to 185 s each on one H100.", "HSE06 in our DFT code: both charges' relaxations, the points of both curves, and the searches for lower electronic states (142 atoms): 467 s on one H100.", "HSE06 relaxation of the perfect supercell, and band edges in the primitive cell, in our DFT code (144 atoms): 24 s on one H200.", "HSE06 electron–phonon couplings with the band edges in our DFT code (142 atoms): 63 s on one H100.", "DD-r²SCAN in our DFT code: both charges' relaxations, the points of both curves, and the searches for lower electronic states (142 atoms): 491 s on one H100.", "DD-r²SCAN relaxation of the perfect supercell, and band edges in the primitive cell, in our DFT code (144 atoms): 24 s on one H200.", "HISS in our DFT code: both charges' relaxations, the points of both curves, and the searches for lower electronic states (142 atoms): 483 s on one H100.", "HISS relaxation of the perfect supercell, and band edges in the primitive cell, in our DFT code (144 atoms): 34 s on one H200.", "r²SCAN in our DFT code: both charges' relaxations, the points of both curves, and the searches for lower electronic states (142 atoms): 3,876 s on 32 vCPUs (AMD EPYC 9755).", "r²SCAN relaxation of the perfect supercell, and band edges in the primitive cell, in our DFT code (144 atoms): 17 s on 32 vCPUs (AMD EPYC)."]}